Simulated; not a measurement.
{"material": "amorphous C₆₅B₃₅ at 3.013 g/cm³", "family": "covalent amorphous films", "design": {"base": "C", "second": "B", "second_percent": 35, "third": null, "third_percent": 0, "fourth": null, "fourth_percent": 0, "packing": 98}, "nominal_atomic_percent": {"B": 35.0, "C": 65.0}, "method": "One cell of this glass, which learned potentials quenched from the melt and DFT then relaxed. One cell's values scatter about the glass's. Springs hindered gas molecules from forming while it was hot, and where there is Si they also hinder any O from bonding to C or H. The density is an input. So fast a quench leaves far more dangling bonds than a real film has, and the composition may really crystallise or unmix. VASP then calculated the cells in r²SCAN+rVV10 at one k-point, without spin. A cell counts as relaxed if no force is over 0.15 eV/Å. A learned potential proposes how the ions follow a strain or a field, and directions in which it slides are pinned. That can leave one cell's modulus a fifth too high. The moduli are Voigt's averages, an upper bound. Neighbours are counted within 0.4 Å of the sum of their covalent radii but not across four-membered rings, and their means are over the atoms other than hydrogen. The mean bond length averages each kind of bond's median, and leaves out bonds to hydrogen. The formation energy is from the elements' crystals and molecules, whose runs had their own cutoff and k-meshes, with no correction. The electrons' responses are plain r²SCAN's. The spectrum is of independent electrons on a finer mesh, with the empty bands raised by HSE06's shift. The index is at 633 nm, from ε∞ in a finite field, with that spectrum's dispersion. A defect's absorption can pull a cell's index below √ε∞.", "check_against_measurements": {"summary": "Against measurements on deposited films, at their measured densities, this method's mean error, and its root-mean-square error in a change, were: Young's modulus 15% high and 31% (9 cases, and 4 with no value); index 31% high and 76% (10 cases, and 7 with no value); dielectric constant κ 4% low and 23% (13 cases, and 1 with no value). Over amorphous materials of all sorts, they were 1% high and 2% for 50 bond lengths, and 1% high and 13% for 53 coordination numbers. The index did no better than predicting no change. No formation energy or thermal conductivity was compared.", "properties": {"Young's modulus": {"bar": "missed, with an error in a change of 31%, against a bar of 22% and 143% for predicting no change", "least_change_taken_as_resolved": "37%"}, "dielectric constant κ": {"bar": "missed, with an error in a change of 23%, against a bar of 15% and 40% for predicting no change", "least_change_taken_as_resolved": "27%"}, "mean bond length": {"bar": "missed, with an error in a change of 2.7% among films, against a bar of 2% and 22% for predicting no change", "least_change_taken_as_resolved": "4%"}, "mean coordination number": {"bar": "missed, with an error in a change of 13% (15% among films), against a bar of 10% and 69% for predicting no change", "least_change_taken_as_resolved": "17%"}}, "failed": {"refractive index": "an error in a change of 76%, against a bar of 3.5% and 18% for predicting no change"}}, "atoms_in_the_cell": {"B": 36, "C": 66}, "density_g_per_cm3": 3.013, "youngs_modulus_gpa": 613.612, "mean_coordination": 4.275, "mean_bond_length_angstrom": 1.605, "formation_energy_ev_per_atom": 0.537, "pressure_gpa": 15.922, "bulk_modulus_gpa": 343.328, "shear_modulus_gpa": 255.22, "failures": [], "structure_from_the_learned_potential": {"cubic_cell_side_angstrom": 8.668, "positions_angstrom": {"B": [[4.197, 7.579, 1.795], [8.351, 0.94, 6.538], [4.156, 8.368, 0.124], [4.643, 4.814, 1.295], [3.132, 6.273, 6.3], [8.317, 2.178, 5.26], [6.892, 7.964, 7.711], [8.565, 6.959, 2.055], [5.755, 2.049, 5.853], [7.029, 3.561, 2.759], [2.044, 8.428, 7.226], [7.618, 0.21, 0.25], [5.991, 3.774, 4.038], [7.961, 8.428, 1.811], [3.275, 0.355, 5.033], [7.849, 2.528, 7.065], [8.044, 2.876, 1.318], [2.837, 7.602, 1.018], [1.818, 1.477, 1.609], [7.34, 6.366, 7.052], [1.561, 6.87, 4.785], [2.474, 6.428, 8.584], [6.115, 5.194, 5.094], [6.458, 5.547, 0.526], [3.868, 4.221, 4.961], [6.484, 5.211, 3.395], [4.635, 6.962, 5.265], [7.275, 3.634, 5.492], [7.047, 2.471, 4.152], [6.849, 7.098, 1.969], [0.62, 7.915, 0.755], [2.974, 6.17, 2.428], [4.963, 1.607, 0.291], [1.462, 4.758, 0.759], [5.848, 0.207, 0.046], [5.428, 3.799, 7.737]], "C": [[4.319, 2.687, 8.009], [0.314, 2.002, 2.213], [6.443, 8.446, 4.442], [4.921, 8.049, 6.39], [3.418, 7.864, 6.054], [1.941, 8.42, 3.048], [1.884, 1.921, 5.654], [7.822, 5.74, 1.433], [2.276, 4.371, 4.835], [3.423, 5.553, 7.728], [1.016, 1.839, 8.004], [4.697, 5.391, 5.706], [4.528, 3.274, 3.907], [3.459, 1.694, 5.768], [7.835, 4.857, 2.688], [5.787, 6.494, 2.961], [3.178, 0.54, 3.485], [0.162, 6.1, 7.585], [0.269, 5.064, 3.704], [1.409, 4.01, 7.022], [1.156, 7.219, 8.039], [0.697, 0.318, 3.828], [1.781, 8.562, 1.572], [8.347, 4.986, 5.259], [0.992, 1.725, 4.467], [5.73, 0.808, 2.47], [7.297, 8.479, 6.325], [3.466, 3.818, 1.559], [0.748, 5.223, 6.43], [0.463, 3.186, 7.735], [6.385, 3.03, 1.438], [4.44, 2.551, 5.151], [7.315, 6.099, 5.477], [5.94, 0.382, 5.796], [6.433, 8.559, 1.438], [1.375, 2.57, 3.263], [8.274, 1.338, 8.185], [2.087, 6.994, 3.385], [6.478, 3.105, 6.78], [5.306, 7.58, 3.912], [4.593, 6.125, 2.097], [2.448, 4.423, 8.112], [8.307, 0.81, 2.867], [1.897, 5.68, 5.589], [3.111, 0.745, 8.115], [4.862, 5.255, 7.268], [8.639, 5.262, 0.236], [7.586, 7.589, 5.096], [4.016, 2.761, 2.539], [1.565, 4.146, 3.432], [6.871, 0.969, 3.542], [5.237, 2.041, 1.774], [5.933, 6.309, 7.911], [5.889, 4.166, 0.604], [0.068, 3.844, 0.3], [1.889, 3.383, 5.818], [2.845, 1.859, 2.803], [3.102, 3.196, 0.159], [4.545, 8.564, 2.98], [2.24, 1.868, 0.184], [0.604, 6.572, 3.376], [0.291, 7.712, 4.555], [3.726, 1.679, 7.176], [2.299, 4.665, 2.125], [1.241, 1.043, 6.714], [5.237, 7.698, 7.797]]}}, "structure_relaxed_by_dft": {"cubic_cell_side_angstrom": 8.668, "positions_angstrom": {"B": [[4.155, 7.51, 1.862], [8.343, 0.921, 6.566], [3.925, 8.14, 0.069], [4.686, 4.799, 1.317], [3.192, 6.21, 6.23], [8.353, 2.143, 5.306], [6.823, 7.919, 7.746], [8.544, 6.952, 2.103], [5.695, 2.014, 5.945], [6.916, 3.629, 2.7], [2.11, 8.425, 7.18], [7.602, 0.203, 0.256], [5.928, 3.832, 3.972], [7.967, 8.438, 1.841], [3.292, 0.31, 5.0], [7.88, 2.591, 6.939], [7.979, 2.873, 1.311], [2.765, 7.571, 1.105], [1.745, 1.493, 1.579], [7.387, 6.384, 7.045], [1.556, 6.898, 4.794], [2.646, 6.698, 8.415], [6.037, 5.309, 5.028], [6.476, 5.56, 0.541], [3.83, 4.096, 5.136], [6.513, 5.198, 3.373], [4.624, 6.975, 5.292], [7.465, 3.596, 5.486], [7.044, 2.449, 4.16], [6.832, 7.13, 1.97], [0.588, 8.018, 0.661], [2.951, 6.217, 2.397], [5.052, 1.684, 0.247], [1.582, 4.91, 0.752], [5.837, 0.24, 0.062], [5.41, 3.822, 7.697]], "C": [[4.287, 2.727, 7.99], [0.302, 2.037, 2.202], [6.428, 8.46, 4.481], [4.898, 8.029, 6.421], [3.399, 7.856, 6.06], [1.907, 8.42, 3.071], [1.957, 1.926, 5.662], [7.873, 5.729, 1.422], [2.252, 4.385, 4.765], [3.419, 5.575, 7.753], [1.048, 1.843, 7.999], [4.665, 5.362, 5.732], [4.53, 3.193, 3.917], [3.474, 1.589, 5.761], [7.861, 4.836, 2.675], [5.813, 6.509, 3.004], [3.151, 0.514, 3.478], [0.214, 6.097, 7.565], [0.269, 5.065, 3.717], [1.497, 4.04, 7.027], [1.175, 7.232, 8.04], [0.678, 0.332, 3.853], [1.733, 8.558, 1.601], [8.362, 4.955, 5.258], [1.011, 1.729, 4.487], [5.71, 0.806, 2.48], [7.288, 8.47, 6.364], [3.504, 3.819, 1.561], [0.795, 5.222, 6.413], [0.52, 3.19, 7.699], [6.371, 2.998, 1.4], [4.415, 2.543, 5.205], [7.306, 6.077, 5.497], [5.918, 0.393, 5.848], [6.39, 8.558, 1.444], [1.382, 2.588, 3.266], [8.366, 1.245, 8.152], [2.081, 6.996, 3.413], [6.472, 3.113, 6.728], [5.292, 7.598, 3.941], [4.639, 6.096, 2.124], [2.451, 4.434, 8.153], [8.284, 0.829, 2.887], [1.917, 5.684, 5.551], [3.088, 0.735, 8.134], [4.872, 5.277, 7.266], [0.042, 5.208, 0.237], [7.569, 7.591, 5.129], [3.987, 2.735, 2.534], [1.569, 4.156, 3.417], [6.842, 0.984, 3.562], [5.196, 2.024, 1.768], [5.932, 6.316, 7.935], [5.926, 4.166, 0.547], [8.57, 3.793, 0.162], [2.105, 3.424, 5.817], [2.809, 1.848, 2.8], [3.117, 3.204, 0.16], [4.527, 8.552, 2.979], [2.247, 1.886, 0.194], [0.596, 6.563, 3.414], [0.27, 7.719, 4.58], [3.715, 1.644, 7.206], [2.306, 4.681, 2.113], [1.261, 1.048, 6.709], [5.196, 7.686, 7.852]]}}, "run_times": ["melt and quenches on learned NEPs in LAMMPS, and an anneal on PET-MAD-S 1.6, 6 runs (97 to 102 atoms): 3,871 to 6,627 s each on 4 vCPUs (AMD EPYC, Intel Xeon).", "r²SCAN+rVV10 relaxation in VASP, 6 runs (97 to 102 atoms): 525 to 826 s each on 16 vCPUs (AMD EPYC).", "r²SCAN response to a field in VASP, 4 runs (97 to 102 atoms): 493 to 1,348 s each on 16 vCPUs (AMD EPYC, Intel Xeon).", "r²SCAN+rVV10 force constants in VASP, 4 runs (97 to 102 atoms): 399 to 829 s each on 16 vCPUs (AMD EPYC, Intel Xeon).", "r²SCAN+rVV10 elastic constants in VASP, with no result, 2 runs: 364 to 367 s each on 16 vCPUs (AMD EPYC).", "HSE06 levels in VASP, 4 runs (97 to 102 atoms): 47 to 61 s each on 16 vCPUs (AMD EPYC).", "r²SCAN optical spectrum in VASP, 4 runs (97 to 102 atoms): 114 to 305 s each on 16 vCPUs (AMD EPYC, Intel Xeon).", "r²SCAN+rVV10 elastic constants in VASP, 4 runs (98 to 102 atoms): 736 to 1,743 s each on 16 vCPUs (AMD EPYC)."]}